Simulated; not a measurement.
{"material": "amorphous SiO₂/largely crystalline HfO₂ with an oxide layer of 50% V and 50% Y", "family": "dipole layers between amorphous silica and largely crystalline hafnia", "design": {"dopant": "V", "codopant": "Y", "share": 50}, "added_cations_1e14_per_cm2": {"V": 3.63, "Y": 3.63}, "method": "Learned potentials made this structure. NEP89 quenched the two films, and PET-MAD relaxed them, and then, with every mass set to 25 u, melted the middle of the stack at 5000 K, held it at 3200 K for 4.5 ps, cooled it to 1400 K in 9 ps and then to 100 K, and relaxed it. r²SCAN at 500 eV (PAW, Γ point, dipole correction) then relaxed it for up to 12 steps, towards 0.12 eV/Å. Atoms tagged 0 stayed where the potentials put them, and those tagged 2 moved as one body. The undoped stacks' and crystalline oxides' values were calculated beforehand in the DFT code, with the same PAW files. A threshold shift is the vacuum step of a blank, which is the same stack with a layer of HfO₂, less this stack's.", "check_against_measurements": "This method missed its check: for six elements, differences between mean shifts were 0.32 V off, where 0.25 was allowed and predicting no change gives 0.44. That supports a large change's direction, and not its size. The other quantities are unchecked. No measured shift was compared for V. Measured with Y alone, in other stacks: −0.14 V for 0.1 nm of its oxide, and −0.22 V for 0.7 nm (Zheng et al., IEEE Transactions on Electron Devices, 2022).", "limits": "There is no silicon channel, gate metal or fixed charge, and the layer was put at the interface by hand. The potentials have no explicit long-range electrostatics. PET-MAD's energies favour large dipoles more than r²SCAN's do, so it probably exaggerates differences between layers. The slab's free faces can set its gap. The melt's height is fixed by an assumed volume for each oxide, which the added thickness mostly repeats.", "note": "This is one small glass. Its step scatters from glass to glass by 0.6 to 1.2 V, depending on the layer, so only the mean of many is a prediction. A state's shares are as the DFT code divides it among the atoms, and another division would give other shares.", "zero_of_the_shifts": "The blank only adds HfO₂ to HfO₂, which should shift nothing, yet its vacuum step lies 0.26 ± 0.05 V from that of the stack with no layer, for an unknown cause. So the zero of these shifts is unsure by about that much, and those from the blank were mostly more negative than the measured ones. This layer's mean shift is negative from the blank and positive from the stack with no layer, so the calculation doesn't show which way it moves a threshold.", "threshold_shift_of_all_cells_V": {"mean": -0.261, "standard_error": 0.068, "cells": 127, "mean_from_the_stack_with_no_layer": 0.007}, "r2SCAN": {"vacuum_step_hafnia_less_silica_eV": -0.872, "slab_gap_eV": 2.201, "highest_filled_state_shares": {"O": 0.95, "Si": 0.0, "Hf": 0.05, "Y": 0.0, "V": 0.0}, "lowest_empty_state_shares": {"O": 0.24, "Si": 0.0, "Hf": 0.03, "Y": 0.0, "V": 0.73}, "threshold_shift_V": -0.958, "largest_force_left_eV_per_angstrom": 0.099, "dopants": {"V": {"effective_coordination_number": 3.85, "oxygen_bond_angstrom": 1.722, "share_of_its_oxygens_on_Si": 0.19, "share_of_its_oxygens_on_Hf": 0.56}, "Y": {"effective_coordination_number": 5.45, "oxygen_bond_angstrom": 2.241, "share_of_its_oxygens_on_Si": 0.33, "share_of_its_oxygens_on_Hf": 0.52}}, "Si_O_Si_bridges": 43, "oxygens_on_one_Si": 10, "O_O_bonds": 0}, "structure_from_the_learned_potentials": {"cell_angstrom": [10.5, 10.5, 30.0], "elements": "O O Si O O Si O O O O Si Si O Si O O Si Si Si O Si O O O Si Si O O O O Si Si O O O O Si O O O O O Si O Si Si O Si O O O O Si O O O O O O O O Si O Si Si Si O O Si O O O O O Hf O O O O O O Hf Hf Hf Hf O Hf Hf O O O O O O O Hf O Hf O O O O O O Hf O Hf Hf O O Hf O Hf O O O O O Hf Hf Hf O O Hf O O O Hf O O O Hf Hf O O Hf O O O O Hf Hf O O O O O O Y Y O Y V Y O O O V O O O O O O O V O V", "tags": "100111001101111001110010100101000110100000010100001100010110011111110101211221212111122111112222212112211222112221221111111122221112212212112222111111111111111111111111", "positions_angstrom": [[8.825, 3.277, 12.424], [4.109, 6.675, 7.581], [1.584, 4.051, 8.104], [8.525, 8.291, 12.644], [6.661, 6.652, 11.404], [1.903, 2.608, 10.738], [2.352, 7.379, 5.828], [8.678, 5.124, 7.722], [3.276, 1.843, 10.302], [8.849, 3.656, 9.819], [1.629, 8.667, 6.549], [7.967, 3.194, 11.094], [2.254, 5.663, 12.545], [1.879, 8.626, 9.755], [6.931, 10.376, 12.485], [1.655, 8.47, 8.175], [7.398, 9.168, 8.638], [3.089, 6.399, 11.39], [8.421, 9.86, 13.029], [3.622, 3.829, 14.027], [3.836, 0.393, 6.406], [2.869, 3.189, 7.636], [1.876, 3.123, 12.27], [0.127, 3.354, 7.94], [2.187, 4.261, 13.394], [7.943, 5.652, 6.358], [7.91, 9.407, 5.538], [0.653, 9.267, 10.611], [6.96, 10.434, 7.717], [2.18, 7.096, 10.255], [5.672, 6.67, 8.001], [6.789, 10.482, 6.096], [5.194, 10.15, 5.856], [3.099, 9.66, 9.972], [3.843, 7.74, 11.983], [5.534, 3.272, 6.763], [7.402, 7.118, 12.803], [0.074, 8.82, 6.061], [6.182, 8.06, 8.697], [6.534, 6.389, 6.67], [7.602, 4.289, 5.485], [2.514, 9.981, 6.154], [3.943, 3.288, 6.407], [5.332, 0.284, 10.332], [9.007, 8.393, 6.263], [6.817, 0.306, 10.905], [3.984, 0.674, 8.012], [2.973, 6.073, 6.575], [8.116, 2.613, 7.388], [3.692, 1.853, 5.652], [0.78, 1.415, 10.715], [1.718, 3.914, 9.762], [9.042, 3.619, 8.236], [3.614, 4.779, 5.753], [7.008, 1.477, 5.452], [4.305, 5.442, 10.939], [8.846, 6.849, 5.71], [5.047, 3.282, 16.206], [8.037, 3.413, 15.663], [8.65, 8.45, 7.862], [5.913, 5.393, 8.969], [3.902, 0.515, 9.624], [9.558, 0.154, 12.243], [0.55, 0.066, 11.61], [4.304, 2.617, 14.861], [5.903, 5.408, 10.621], [8.024, 5.942, 13.639], [6.589, 4.07, 11.159], [7.038, 2.917, 6.222], [7.699, 9.68, 10.117], [1.665, 5.462, 7.326], [7.487, 1.716, 10.696], [0.457, 5.995, 24.542], [1.656, 2.698, 20.465], [2.803, 4.422, 20.374], [8.097, 7.736, 22.533], [5.377, 0.741, 22.728], [1.513, 5.923, 20.712], [8.142, 2.484, 24.487], [0.946, 7.956, 19.459], [0.452, 2.495, 24.547], [9.069, 0.497, 16.504], [2.757, 7.659, 20.319], [0.009, 6.113, 19.217], [5.034, 9.59, 18.656], [0.45, 9.498, 24.548], [6.849, 4.236, 24.114], [7.828, 7.6, 20.311], [8.77, 9.45, 20.736], [4.562, 4.2, 19.12], [5.629, 6.169, 17.514], [9.203, 5.977, 20.95], [8.097, 4.234, 22.529], [8.142, 9.481, 24.493], [5.376, 4.241, 22.724], [1.599, 7.746, 24.119], [0.127, 0.743, 22.731], [2.722, 0.897, 20.383], [2.847, 7.752, 22.532], [4.098, 2.458, 20.916], [8.287, 10.218, 14.613], [8.097, 0.733, 22.535], [5.376, 7.744, 22.726], [9.443, 2.43, 20.844], [5.437, 2.333, 19.384], [0.125, 7.746, 22.732], [4.261, 2.491, 23.014], [6.848, 7.736, 24.117], [6.88, 3.284, 18.151], [9.485, 4.26, 19.016], [1.597, 0.746, 24.122], [8.146, 5.98, 24.488], [9.512, 2.49, 23.016], [6.482, 0.436, 19.333], [5.7, 2.489, 24.542], [2.893, 9.497, 24.492], [6.953, 1.116, 16.557], [4.028, 0.979, 18.804], [8.105, 4.184, 20.434], [2.061, 10.473, 14.802], [0.25, 2.603, 18.944], [9.128, 1.356, 18.457], [3.166, 8.829, 18.488], [8.217, 0.825, 20.283], [2.848, 4.244, 22.528], [2.898, 5.996, 24.483], [2.895, 2.499, 24.49], [9.514, 5.99, 23.015], [4.029, 9.562, 14.082], [2.13, 8.849, 15.954], [4.113, 6.047, 20.965], [9.51, 9.493, 23.019], [6.846, 0.736, 24.119], [5.929, 7.993, 19.552], [5.704, 5.989, 24.538], [4.265, 5.992, 23.01], [8.877, 7.186, 18.793], [0.126, 4.24, 22.73], [0.325, 5.999, 17.054], [1.185, 0.627, 19.124], [1.602, 4.243, 24.117], [4.26, 9.493, 23.017], [5.699, 9.489, 24.545], [2.848, 0.75, 22.535], [6.237, 7.98, 13.673], [3.187, 1.52, 15.294], [0.456, 0.468, 15.872], [6.906, 2.541, 20.697], [9.28, 4.347, 14.127], [0.948, 9.368, 17.794], [3.718, 9.544, 20.844], [6.012, 10.36, 14.918], [4.478, 8.012, 13.541], [3.653, 7.371, 16.706], [1.543, 4.447, 18.658], [3.925, 6.863, 14.544], [0.991, 4.396, 14.489], [6.724, 2.841, 16.521], [5.536, 1.824, 14.21], [2.836, 5.138, 16.434], [6.726, 5.63, 20.085], [0.562, 3.011, 16.932], [3.488, 6.473, 18.762], [5.261, 9.179, 16.747], [9.31, 9.379, 17.318], [5.199, 5.915, 19.055], [1.526, 10.418, 12.893], [1.31, 4.633, 16.802]]}, "structure_after_r2SCAN": {"cell_angstrom": [10.5, 10.5, 30.0], "elements": "O O Si O O Si O O O O Si Si O Si O O Si Si Si O Si O O O Si Si O O O O Si Si O O O O Si O O O O O Si O Si Si O Si O O O O Si O O O O O O O O Si O Si Si Si O O Si O O O O O Hf O O O O O O Hf Hf Hf Hf O Hf Hf O O O O O O O Hf O Hf O O O O O O Hf O Hf Hf O O Hf O Hf O O O O O Hf Hf Hf O O Hf O O O Hf O O O Hf Hf O O Hf O O O O Hf Hf O O O O O O Y Y O Y V Y O O O V O O O O O O O V O V", "tags": "100111001101111001110010100101000110100000010100001100010110011111110101211221212111122111112222212112211222112221221111111122221112212212112222111111111111111111111111", "positions_angstrom": [[8.815, 3.242, 12.419], [4.109, 6.675, 7.581], [1.584, 4.051, 8.104], [8.514, 8.28, 12.584], [6.644, 6.651, 11.369], [1.882, 2.607, 10.719], [2.352, 7.379, 5.828], [8.678, 5.124, 7.722], [3.255, 1.84, 10.297], [8.841, 3.658, 9.817], [1.629, 8.667, 6.549], [7.954, 3.185, 11.087], [2.229, 5.672, 12.495], [1.859, 8.626, 9.749], [6.914, 10.366, 12.454], [1.655, 8.47, 8.175], [7.398, 9.168, 8.638], [3.082, 6.388, 11.345], [8.41, 9.846, 12.975], [3.63, 3.854, 13.94], [3.836, 0.393, 6.406], [2.869, 3.189, 7.636], [1.838, 3.119, 12.249], [0.127, 3.354, 7.94], [2.18, 4.271, 13.345], [7.943, 5.652, 6.358], [7.91, 9.407, 5.538], [0.611, 9.266, 10.566], [6.96, 10.434, 7.717], [2.155, 7.093, 10.233], [5.672, 6.67, 8.001], [6.789, 10.482, 6.096], [5.194, 10.15, 5.856], [3.071, 9.664, 9.974], [3.869, 7.731, 11.895], [5.534, 3.272, 6.763], [7.39, 7.114, 12.759], [0.074, 8.82, 6.061], [6.182, 8.06, 8.697], [6.534, 6.389, 6.67], [7.602, 4.289, 5.485], [2.514, 9.981, 6.154], [3.943, 3.288, 6.407], [5.307, 0.276, 10.329], [9.007, 8.393, 6.263], [6.795, 0.311, 10.882], [3.984, 0.674, 8.012], [2.973, 6.073, 6.575], [8.116, 2.613, 7.388], [3.692, 1.853, 5.652], [0.747, 1.428, 10.66], [1.719, 3.925, 9.756], [9.042, 3.619, 8.236], [3.614, 4.779, 5.753], [7.008, 1.477, 5.452], [4.29, 5.412, 10.916], [8.846, 6.849, 5.71], [5.048, 3.271, 16.108], [8.026, 3.461, 15.587], [8.65, 8.45, 7.862], [5.913, 5.393, 8.969], [3.881, 0.512, 9.622], [9.535, 0.155, 12.193], [0.52, 0.075, 11.548], [4.31, 2.627, 14.751], [5.892, 5.393, 10.612], [8.008, 5.93, 13.584], [6.58, 4.062, 11.157], [7.038, 2.917, 6.222], [7.692, 9.69, 10.11], [1.665, 5.462, 7.326], [7.463, 1.718, 10.664], [0.395, 6.018, 24.438], [1.619, 2.718, 20.36], [2.771, 4.439, 20.273], [8.035, 7.759, 22.429], [5.315, 0.764, 22.624], [1.482, 5.943, 20.6], [8.08, 2.507, 24.384], [0.935, 7.968, 19.328], [0.39, 2.518, 24.443], [9.069, 0.523, 16.397], [2.734, 7.675, 20.214], [-0.034, 6.145, 19.115], [5.008, 9.618, 18.546], [0.388, 9.52, 24.444], [6.788, 4.258, 24.011], [7.78, 7.624, 20.209], [8.718, 9.475, 20.632], [4.525, 4.218, 19.026], [5.622, 6.157, 17.412], [9.158, 6.002, 20.835], [8.036, 4.256, 22.426], [8.08, 9.504, 24.39], [5.315, 4.264, 22.621], [1.537, 7.769, 24.015], [0.065, 0.766, 22.627], [2.685, 0.92, 20.273], [2.785, 7.775, 22.428], [4.056, 2.47, 20.813], [8.276, 10.197, 14.554], [8.035, 0.755, 22.431], [5.315, 7.767, 22.623], [9.4, 2.459, 20.731], [5.399, 2.357, 19.292], [0.063, 7.768, 22.628], [4.2, 2.514, 22.91], [6.786, 7.759, 24.014], [6.865, 3.314, 18.069], [9.457, 4.291, 18.914], [1.535, 0.768, 24.018], [8.085, 6.003, 24.384], [9.451, 2.513, 22.913], [6.454, 0.463, 19.212], [5.639, 2.512, 24.438], [2.831, 9.52, 24.389], [6.951, 1.144, 16.453], [3.994, 1.003, 18.703], [8.069, 4.204, 20.329], [2.064, 10.491, 14.705], [0.22, 2.628, 18.841], [9.104, 1.375, 18.354], [3.15, 8.847, 18.381], [8.177, 0.848, 20.171], [2.786, 4.266, 22.425], [2.836, 6.019, 24.379], [2.833, 2.522, 24.387], [9.453, 6.012, 22.912], [4.025, 9.586, 13.974], [2.13, 8.868, 15.848], [4.076, 6.068, 20.858], [9.449, 9.515, 22.916], [6.784, 0.759, 24.016], [5.888, 8.009, 19.428], [5.642, 6.012, 24.435], [4.203, 6.015, 22.907], [8.839, 7.236, 18.695], [0.065, 4.263, 22.627], [0.316, 6.034, 16.963], [1.169, 0.654, 18.997], [1.54, 4.266, 24.013], [4.198, 9.516, 22.914], [5.638, 9.512, 24.442], [2.786, 0.773, 22.432], [6.224, 7.965, 13.63], [3.196, 1.535, 15.2], [0.451, 0.5, 15.747], [6.863, 2.563, 20.6], [9.294, 4.371, 14.082], [0.945, 9.383, 17.675], [3.681, 9.569, 20.738], [5.994, 10.388, 14.823], [4.471, 8.026, 13.46], [3.627, 7.385, 16.613], [1.538, 4.452, 18.551], [3.875, 6.886, 14.445], [1.002, 4.416, 14.454], [6.724, 2.869, 16.445], [5.526, 1.84, 14.068], [2.824, 5.158, 16.34], [6.69, 5.651, 19.981], [0.504, 3.052, 16.827], [3.474, 6.493, 18.652], [5.225, 9.206, 16.635], [9.313, 9.41, 17.203], [5.179, 5.929, 18.954], [1.522, 10.432, 12.803], [1.295, 4.661, 16.712]]}, "run_times": ["melt and quench of 2 cells with the learned potential PET-MAD, 64 runs (168 atoms): 2,280 to 5,525 s each on 4 vCPUs (AMD EPYC, Intel Xeon).", "r²SCAN relaxation, 128 runs (168 atoms): 89 to 735 s each on 16 vCPUs (AMD EPYC, Intel Xeon).", "HSE06 single point, 4 runs (168 atoms): 454 to 712 s each on 16 vCPUs (AMD EPYC)."]}